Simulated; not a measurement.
{"formula": "AuZn3", "space_group": "P6_3/mmc", "property": "Bader charges", "method": {"name": "r²SCAN, with Bader's analysis of the density", "program": "our DFT code", "known_error": "In our tests on over 100 crystals, our DFT code's and VASP's mean charges of an element differed by 0.01 e in the median, and by about 0.3 e at most, in perchlorates, where our DFT code's match a calculation with all the electrons."}, "notes": ["Sites are numbered by element in the order of the structure's list, and are given only where an element's atoms differ by 0.05 e or more.", "A Bader charge is not an oxidation state: in a salt it's usually smaller, and in an alloy it also counts how the atoms share the space.", "Our own script averages the atoms' charges, and gives any maximum of the density on a bond between two like atoms of a non-metal or metalloid to those atoms.", "Electrons between the atoms, as in an electride, count as an atom's unless the density has a maximum there.", "The values leave out spin–orbit coupling."], "caution": "The crystal's structure or ground state is in some doubt; see the notes after the results.", "values": {"mean_charges_e": {"Au": -1.13, "Zn": 0.38}, "charges_of_unlike_sites_e": {"Zn1": 0.41, "Zn2": 0.36}, "mean_basin_volumes_Å3": {"Au": 22.0, "Zn": 14.1}}, "structure": {"cell": {"a": 4.36, "c": 7.827}, "sites": [["Au", "2c", "1/3", "2/3", 0.25], ["Zn", "2b", 0, 0, 0.25], ["Zn", "4f", "1/3", "2/3", 0.5823]], "relaxed_in": "r²SCAN", "starting_structure": "a calculated one from the Alexandria database"}, "ground_state": {"method": "r²SCAN", "program": "our DFT code", "energy_above_hull_meV_per_atom": 20, "magnetic_order": "none"}, "notes_on_the_results": {"notes": ["The remaining notes are on the crystal's structure and ground state.", "The crystal lies 20 meV per atom above another structure of this formula, a measured one (COD 1510324) in space group Pm-3n."]}, "run_times": {"this_property": ["Our DFT code, r²SCAN single point with Bader charges (8 atoms, 847 k-points): 33 s on 4 vCPUs (Intel Xeon)."]}}